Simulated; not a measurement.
{"formula": "MoF5", "space_group": "C2/m", "property": "relaxed structure and ground state", "method": {"name": "B3LYP", "program": "dft", "in_general": "The crystal is relaxed with density functional theory in a plane-wave PAW code, using B3LYP, a hybrid functional that was fitted to molecules, with a fifth of exact exchange, with spin. DFT starts from a learned potential's guess (PET-MAD or PET-OMat) where that lies near the starting structure, and from the starting structure too where the guess goes far. A few collinear magnetic orders are tried wherever a moment survives, and the relaxation keeps the starting symmetry unless such an order lowers it. All this is at 0 K, for perfectly ordered crystals, without zero-point energy, spin–orbit coupling, a Hubbard U or long-range dispersion forces. Here r²SCAN relaxes each crystal first and searches its magnetic orders. B3LYP then relaxes it again on a coarser k-mesh, and its energy is corrected to the usual mesh by the change that r²SCAN shows between the two. In HSE06, where we tested it, that leaves an error of about 2 meV per atom in an insulator, and up to 20 in a metal. Where both functionals give a crystal no moments and a gap of over 0.15 eV, and r²SCAN shows that the coarser mesh displaces its structure, that is corrected in the same way."}, "caution": "Some of these results are doubtful; see the notes after them.", "structure": {"cell": {"a": 11.383, "b": 15.086, "c": 8.874, "beta": 85.51}, "sites": [["Mo", "4g", 0, 0.1941, 0], ["Mo", "4i", 0.2394, 0, 0.8534], ["F", "4i", 0.1492, 0, 0.6935], ["F", "4i", 0.2788, 0, 0.0474], ["F", "8j", 0.0522, 0.1731, 0.1845], ["F", "8j", 0.11, 0.2786, 0.9392], ["F", "8j", 0.1219, 0.0973, 0.9327], ["F", "8j", 0.1584, 0.4124, 0.2169]], "relaxed_in": "B3LYP", "starting_structure": "a calculated one from the Materials Project", "before_relaxation": {"space_group": "C2/m", "cell": {"a": 9.505, "b": 14.109, "c": 5.052, "beta": 96.62}, "sites": [["Mo", "4g", 0, 0.2069, 0], ["Mo", "4i", 0.2596, 0, 0.7422], ["F", "4i", 0.1328, 0, 0.4434], ["F", "4i", 0.3372, 0, 0.0886], ["F", "8j", 0.1055, 0.1878, 0.3192], ["F", "8j", 0.1186, 0.2966, 0.8807], ["F", "8j", 0.1272, 0.1024, 0.8696], ["F", "8j", 0.1272, 0.4053, 0.3667]]}}, "values": {"volume_Å3_per_atom": 31.65, "density_g_per_cm3": 1.67, "formation_energy_eV_per_atom": -2.712, "band_gap_eV": 2.81, "least_direct_gap_eV": 2.81, "magnetic_order": "ferrimagnetic", "net_spin_moment_μB_per_formula_unit": 0.0, "largest_atomic_spin_moment_μB": 0.48}, "notes_on_the_results": {"notes": ["Relaxed MoF₅: space group C2/m, 24 atoms in the primitive cell, 31.65 Å³ per atom, 1.67 g/cm³", "Neighbours: Mo1 and Mo2 have 6 F (4 at 1.81 to 1.84 and 2 at 2.07 Å) [MoF₆ octahedron, uneven bonds, angles 83 to 97°]. F1, F2, F3, F4 and F6 have 1 Mo at 1.81 to 1.84 Å. F5 has 2 Mo at 2.07 Å (177° apart).", "The strongest bonds, judged by their lengths, form separate Mo₄F₂₀ groups, and the shortest contact between those is F–F at 3.26 Å.", "Formation energy: −2.712 eV per atom, from bcc Mo (space group Im-3m) and F₂ molecules.", "Magnetism: ferrimagnetic, with no net moment. Its opposed Mo moments are equal, as in an antiferromagnet, and it counts as ferrimagnetic only because no symmetry relates their sites. Spins are opposed in all of the Mo1–Mo2 pairs at 4.14 Å and in all at 5.69 Å. The pairs that F bridges at over 140° are Mo–F–Mo at 4.14 Å (177°), all opposed. The moments within atomic spheres, whose radii are about 0.4 of each atom's shortest bond and so grow with it, are Mo1 0.48, Mo2 −0.48, F4 0.06, F6 −0.06 μB. r²SCAN searched the magnetic orders from 23 collinear starts, and its best with opposed spins was then relaxed in B3LYP, as were parallel spins. In B3LYP it lies 19.4 meV per Mo below them. In r²SCAN itself, the best order with opposed spins lies 29 meV per Mo below parallel spins.", "r²SCAN had relaxed the crystal to 14.60 Å³ per atom.", "Band gap (B3LYP): 2.81 eV, direct, at Γ. Both edges belong to the spin of the positive moments. On this structure r²SCAN's gap is 0.91 eV, and direct."], "on_the_method": {"caveats": ["Its layers, chains or molecules are all but unbound in this functional, so its volume probably depends on where the relaxation stopped."]}}, "run_times": {"this_calculation": ["r²SCAN single point, 31 runs (spin-polarised): from 5 s (24 atoms, 45 k-points, light settings) to 32 s (48 atoms, 3×3×3 k-mesh, light settings) on 16 vCPUs, summing to 6.3 min.", "r²SCAN single point, 3 runs (24 atoms): from 10 s (45 k-points, light settings) to 29 s (12 k-points, spin-polarised) on 4 vCPUs (AMD EPYC), summing to 63 s.", "r²SCAN relaxation, 6 runs (spin-polarised): from 12 s (24 atoms, 120 k-points, 2 steps) to 32 s (48 atoms, 3×3×3 k-mesh, 9 steps) on 16 vCPUs (AMD EPYC), summing to 2.1 min.", "B3LYP single point, 2 runs (24 atoms, 24 k-points, spin-polarised): 54 to 56 s each on 16 vCPUs (AMD EPYC).", "B3LYP single point (24 atoms, 12 k-points, spin-polarised): 43 s on 32 vCPUs (AMD EPYC).", "PBEsol+U single point, 4 runs (24 atoms, 9 k-points, spin-polarised): 6 to 7 s each on 4 vCPUs (AMD EPYC), summing to 27 s.", "PBEsol+U search for the lowest filling of the orbitals, 2 runs (24 atoms, 9 k-points, spin-polarised, light settings): 59 to 89 s each on 4 vCPUs (AMD EPYC).", "B3LYP single point, 2 runs (24 atoms, 24 k-points, spin-polarised): 2.6 to 3.0 min each on 16 vCPUs (AMD EPYC).", "B3LYP relaxation, 2 runs (24 atoms, 24 k-points, spin-polarised): 18 min (26 steps) and 27 min (24 steps) on 16 vCPUs.", "B3LYP relaxation, 2 runs (24 atoms, 12 k-points, spin-polarised, 2 steps): 44 to 60 s each on 32 vCPUs (AMD EPYC).", "r²SCAN single point with band energies, 2 runs (24 atoms, 60 k-points, spin-polarised): 38 s (bands at 30 k-points) and 61 s (bands at 76 k-points) on 16 vCPUs (AMD EPYC).", "B3LYP single point with band energies (24 atoms, 12 k-points, bands at 2 k-points, spin-polarised): 65 s on 32 vCPUs (AMD EPYC).", "Together these used 19 vCPU-hours."]}}